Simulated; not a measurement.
{"formula": "Au8Zn", "space_group": "Immm", "property": "relaxed structure and formation energy", "method": {"name": "r²SCAN", "program": "dft", "known_error": "On alloys and other crystals with few anions or none in our tests, it missed measured formation enthalpies by 0.05 eV per atom and volumes by 1.5% on average. Its competing phases and elements may have used any of our builds. Put on one zero, their energies agreed within 0.13 meV per atom in nine of ten, but about one magnetic run in fifty ended in another state."}, "notes": ["A learned potential took the relaxation's first steps, and DFT finished it. No distortion of lower symmetry was looked for, except any that an order of spins or orbitals brings, so the crystal may be unstable against one.", "The values with spin–orbit coupling rest on a further run, with no atom moved. All the others leave it out.", "The hull is built from a list of measured and predicted phases of these elements, in the same method. Most of those were relaxed by a learned potential and then loosely by DFT, which in a few left the potential's cell as it was.", "In our tests the cohesive energies of 22 transition metals missed by 0.4 eV per atom on average, and a compound carries its elements' errors in proportion.", "The states at the Fermi level are averaged over about 0.1 eV.", "A label such as Au1 counts that element's sites, in the structure's order.", "The formation energy is relative to fcc Au and hcp Zn."], "values": {"formation_energy_eV_per_atom": -0.059, "energy_above_hull_meV_per_atom": 7, "cohesive_energy_eV_per_atom": 3.27, "band_gap_eV": 0.0, "states_at_fermi_level_per_eV_per_atom": 0.29, "unenhanced_sommerfeld_coefficient_mJ_per_K2_per_mol_of_atoms": 0.69, "density_g_per_cm3": 17.64, "volume_Å3_per_atom": 17.16, "magnetic_order": "none", "formation_energy_with_spin_orbit_eV_per_atom": -0.062, "band_gap_with_spin_orbit_eV": 0.0, "states_at_fermi_level_with_spin_orbit_per_eV_per_atom": 0.31, "dimensions_of_bonding": 3, "is_polar": false, "nearest_neighbours_Å": {"Au–Au": 2.82, "Au–Zn": 2.85}, "neighbours": {"Au1": "1 Zn at 2.86 Å and 11 Au at 2.88 to 2.96 Å [cuboctahedron]", "Au2": "1 Zn at 2.87 Å and 11 Au at 2.88 to 2.97 Å [cuboctahedron]", "Au3": "10 Au at 2.82 to 2.97 Å and 2 Zn at 2.85 Å [cuboctahedron]", "Zn": "12 Au (8 at 2.85, 2 at 2.86 and 2 at 2.87 Å) [cuboctahedron]"}, "lowest_mixture_of_other_formulas": [{"formula": "Au", "share_of_atoms": 0.556}, {"formula": "Au3Zn", "space_group": "Cmce", "share_of_atoms": 0.444, "formation_energy_eV_per_atom": -0.149, "structure_is_from": "the Materials Project"}], "energy_above_that_mixture_meV_per_atom": 7}, "structure": {"cell": {"a": 4.077, "b": 8.688, "c": 8.721}, "sites": [["Au", "4g", 0, 0.3296, 0], ["Au", "4i", 0, 0, 0.3296], ["Au", "8l", 0, 0.3376, 0.3378], ["Zn", "2a", 0, 0, 0]], "relaxed_in": "r²SCAN", "before_relaxation": {"source": "a calculated one from the Alexandria database", "space_group": "C2/m", "cell": {"a": 9.652, "b": 8.845, "c": 4.062, "beta": 113.2}, "sites": [["Au", "4g", 0, 0.3304, 0], ["Au", "4i", 0.3304, 0, 0.3295], ["Au", "8j", 0.1622, 0.1625, 0.6632], ["Zn", "2a", 0, 0, 0]]}}, "notes_on_the_results": {"notes": ["The crystal's structure is within 0.1 Å of space group I4/mmm.", "The crystal's relaxation began in space group C2/m with 9 atoms in the primitive cell, and ended within 0.03 Å of the higher symmetry of space group Immm.", "Another structure of this formula, one from Alexandria in space group C2/m, lies 3 meV per atom above the crystal, which counts as a tie, and has nearly the same volume.", "No lower state came from starting with parallel spins."]}, "run_times": {"relaxation_and_ground_state": ["The learned potential PET-MAD, first guess at the structure, which DFT may not use (9 atoms): 15 s on 4 vCPUs (AMD EPYC).", "r²SCAN single point, 4 runs (9 atoms): from 14 s (75 k-points, spin-polarised) to 22 s (192 k-points, spin-polarised, light settings) on 4 vCPUs (Intel Xeon), summing to 71 s.", "r²SCAN relaxation (9 atoms, 288 k-points, 7 steps): 46 s on 4 vCPUs (Intel Xeon Platinum 8488C).", "r²SCAN relaxation (9 atoms, 600 k-points, 6 steps): 15 s on 16 vCPUs (AMD EPYC).", "r²SCAN single point with band energies (9 atoms, 288 k-points, bands at 407 k-points): 40 s on 4 vCPUs (AMD EPYC 9R45).", "r²SCAN single point with density of states (9 atoms, 147 k-points, 1,176-point k-mesh for the density of states): 24 s on 4 vCPUs (Intel Xeon 6975P-C).", "r²SCAN+SOC single point with density of states (9 atoms, 147 k-points, 1,176-point k-mesh for the density of states): 54 s on 16 vCPUs (AMD EPYC).", "Together these used 31 vCPU-minutes."]}}